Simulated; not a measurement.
{"formula": "Zr6RhIn", "space_group": "R-3", "property": "Bader charges", "method": {"name": "r²SCAN, with Bader's analysis of the density", "program": "our DFT code", "known_error": "In our tests on over 100 crystals, our DFT code's and VASP's mean charges of an element differed by 0.01 e in the median, and by about 0.3 e at most, in perchlorates, where our DFT code's match a calculation with all the electrons."}, "notes": ["A Bader charge is not an oxidation state: in a salt it's usually smaller, and in an alloy it also counts how the atoms share the space.", "Our own script averages the atoms' charges, and gives any maximum of the density on a bond between two like atoms of a non-metal or metalloid to those atoms.", "Electrons between the atoms, as in an electride, count as an atom's unless the density has a maximum there."], "values": {"mean_charges_e": {"Zr": 0.65, "Rh": -2.47, "In": -1.42}, "mean_basin_volumes_Å3": {"Zr": 19.2, "Rh": 28.6, "In": 28.0}}, "structure": {"cell": {"a": 8.143, "c": 8.967}, "sites": [["Zr", "18f", 0.0134, 0.2434, 0.2236], ["Rh", "3a", 0, 0, 0], ["In", "3b", 0, 0, 0.5]], "relaxed_in": "r²SCAN", "starting_structure": "a calculated one from the Alexandria database"}, "ground_state": {"method": "r²SCAN", "program": "our DFT code", "energy_above_hull_meV_per_atom": 67, "magnetic_order": "none"}, "run_times": {"this_property": ["Our DFT code, r²SCAN single point with Bader charges (8 atoms, 540 k-points): 37 s on 4 vCPUs (AMD EPYC)."]}}